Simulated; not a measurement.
{"material": "amorphous SiO₂/largely crystalline HfO₂ with an oxide layer of 75% P and 25% Dy", "family": "dipole layers between amorphous silica and largely crystalline hafnia", "design": {"dopant": "Dy", "codopant": "P", "share": 75}, "added_cations_1e14_per_cm2": {"Dy": 1.81, "P": 5.44}, "method": "Learned potentials made this structure. NEP89 quenched the two films, and PET-MAD relaxed them, and then, with every mass set to 25 u, melted the middle of the stack at 5000 K, held it at 3200 K for 4.5 ps, cooled it to 1400 K in 9 ps and then to 100 K, and relaxed it. r²SCAN in our DFT code at 500 eV (PAW, Γ point, dipole correction) then relaxed it for up to 12 steps, towards 0.12 eV/Å. Atoms tagged 0 stayed where the potentials put them, and those tagged 2 moved as one body. The undoped stacks' and crystalline oxides' values were calculated beforehand in our DFT code, with the same PAW files. A threshold shift is the vacuum step of a blank, which is the same stack with a layer of HfO₂, less this stack's. The learned potential is poor for open 4f shells, so it melted Y in place of Dy, and only the DFT relaxation tells the two apart. There Dy is trivalent, with its 4f electrons held in the core, so their levels are left out of the gap. In trials with P alone, no chain of bonds joined the silica to the hafnia in 3 of 16 cells. The shift of such a cell is that of two separate faces with the oxide between them, and not of a bonded gate stack.", "check_against_measurements": "This method missed its check: for six elements, differences between mean shifts were 0.32 V off, where 0.25 was allowed and predicting no change gives 0.44. That supports a large change's direction, and not its size. The other quantities are unchecked. Measured with Dy alone, in other stacks: about −0.25 V from a 1 nm cap, of which an unknown share reached the interface (Van Elshocht et al., Journal of Vacuum Science and Technology B 27, 209, 2009). No measured shift was compared for P.", "limits": "There is no silicon channel, gate metal or fixed charge, and the layer was put at the interface by hand. The potentials have no explicit long-range electrostatics. PET-MAD's energies favour large dipoles more than r²SCAN's do, so it probably exaggerates differences between layers. The slab's free faces can set its gap. The melt's height is fixed by an assumed volume for each oxide, which the added thickness mostly repeats.", "note": "This is one small glass. Its step scatters from glass to glass by 0.6 to 1.2 V, depending on the layer, so only the mean of many is a prediction. A state's shares are as our DFT code divides it among the atoms, and another division would give other shares.", "caution": "Some of these results are doubtful; see the notes after them.", "zero_of_the_shifts": "The blank only adds HfO₂ to HfO₂, which should shift nothing, yet its vacuum step lies 0.26 ± 0.05 V from that of the stack with no layer, for an unknown cause. So the zero of these shifts is unsure by about that much, and those from the blank were mostly more negative than the measured ones.", "threshold_shift_of_all_cells_V": {"mean": -0.463, "standard_error": 0.103, "cells": 126, "mean_from_the_stack_with_no_layer": -0.189}, "r2SCAN": {"vacuum_step_hafnia_less_silica_eV": -2.752, "slab_gap_eV": 3.156, "highest_filled_state_shares": {"O": 0.94, "Si": 0.01, "Hf": 0.0, "P": 0.04, "Dy": 0.01}, "lowest_empty_state_shares": {"O": 0.4, "Si": 0.0, "Hf": 0.6, "P": 0.0, "Dy": 0.0}, "threshold_shift_V": 1.16, "largest_force_left_eV_per_angstrom": 0.102, "dopants": {"Dy": {"effective_coordination_number": 6.03, "oxygen_bond_angstrom": 2.284, "share_of_its_oxygens_on_Si": 0.23, "share_of_its_oxygens_on_Hf": 0.46}, "P": {"effective_coordination_number": 3.88, "oxygen_bond_angstrom": 1.536, "share_of_its_oxygens_on_Si": 0.14, "share_of_its_oxygens_on_Hf": 0.55}}, "Si_O_Si_bridges": 47, "oxygens_on_one_Si": 3, "O_O_bonds": 0}, "structure_from_the_learned_potentials": {"cell_angstrom": [10.5, 10.5, 30.0], "elements": "O O O Si O Si O Si O O O Si Si O Si O Si O O Si O O O Si Si O O O Si Si O Si O Si O Si O Si O Si O O Si O Si O O O O Si O O O O O O O O O O Si O Si O Si O O O O O Si O O O O O Hf O Hf Hf Hf Hf O O O O Hf O O Hf O O Hf O O Hf O O Hf O O O Hf O O O O Hf O Hf Hf O O O Hf O Hf O Hf O Hf O O Hf O O O O O O O O O O Hf Hf O Hf O Hf O O Hf O O P O O O P O P P P O O O Dy O O P O O Dy O O O O O O", "tags": "00010110010111000001011011011100011010101001101101001010110000110101000111112111221121212222221222112111212122122211121211122221211211212212211211111111111111111111111111", "positions_angstrom": [[5.747, 2.725, 7.626], [1.735, 3.892, 5.658], [0.318, 4.396, 7.804], [6.317, 3.04, 9.101], [6.294, 5.914, 7.486], [4.908, 3.519, 11.67], [1.417, 3.767, 10.209], [0.259, 4.372, 6.177], [9.318, 0.576, 5.396], [8.309, 3.779, 11.532], [5.131, 6.697, 5.39], [9.639, 8.401, 11.248], [0.57, 4.908, 9.366], [0.843, 1.797, 11.936], [8.843, 1.992, 6.056], [10.344, 5.91, 5.773], [7.461, 5.685, 8.588], [9.013, 8.357, 6.036], [1.593, 8.544, 7.76], [6.654, 7.941, 10.623], [6.5, 4.325, 5.435], [5.612, 8.862, 9.782], [10.146, 9.781, 12.034], [5.953, 2.95, 6.037], [1.515, 7.876, 9.243], [5.851, 7.506, 11.979], [3.918, 0.04, 8.623], [9.769, 5.235, 10.282], [9.057, 5.371, 11.843], [4.196, 8.936, 8.995], [9.634, 3.344, 5.566], [9.035, 6.769, 6.238], [1.346, 0.962, 8.428], [1.829, 3.111, 11.647], [6.099, 2.536, 12.237], [6.416, 5.857, 5.857], [0.185, 8.391, 9.987], [2.049, 9.017, 6.277], [7.064, 1.865, 9.958], [10.226, 0.905, 8.459], [7.044, 6.537, 9.882], [4.352, 7.884, 7.729], [3.193, 3.701, 6.386], [1.485, 6.256, 9.199], [6.113, 6.157, 12.855], [0.735, 9.336, 5.42], [2.934, 8.396, 9.892], [5.067, 4.96, 12.45], [9.304, 1.963, 7.625], [7.53, 2.402, 11.437], [8.743, 6.346, 7.81], [9.842, 10.011, 7.732], [9.848, 4.662, 13.149], [4.4, 3.028, 5.472], [8.068, 8.719, 10.83], [3.531, 5.275, 6.867], [5.18, 3.696, 10.057], [3.436, 2.816, 11.73], [7.236, 1.981, 5.721], [2.794, 10.474, 6.385], [9.833, 9.723, 6.132], [7.792, 6.409, 5.282], [10.067, 0.826, 11.562], [8.633, 1.406, 12.226], [3.943, 6.858, 6.493], [9.79, 0.96, 9.988], [7.516, 4.09, 8.905], [9.678, 6.989, 11.998], [2.828, 7.73, 5.679], [3.059, 2.506, 7.508], [2.815, 0.906, 7.737], [7.135, 1.56, 14.902], [8.943, 4.568, 17.409], [9.115, 10.304, 20.98], [0.161, 4.802, 19.724], [2.568, 5.708, 19.795], [0.501, 5.486, 24.287], [4.561, 2.653, 18.662], [0.352, 0.907, 20.717], [0.656, 6.663, 20.432], [2.252, 8.151, 23.182], [7.5, 5.487, 24.287], [9.169, 2.411, 20.981], [9.571, 1.803, 17.354], [7.501, 6.739, 22.704], [9.016, 9.831, 17.17], [9.25, 8.15, 23.185], [0.325, 10.161, 19.183], [7.498, 4.015, 22.9], [5.747, 2.9, 23.189], [0.499, 9.266, 22.9], [9.248, 4.339, 24.714], [7.501, 0.235, 24.293], [7.498, 1.489, 22.712], [7.531, 10.153, 19.14], [0.5, 0.234, 24.294], [5.754, 9.588, 24.715], [2.25, 4.337, 24.717], [7.366, 10.408, 15.668], [2.612, 2.952, 20.971], [7.503, 9.268, 22.896], [5.445, 0.058, 20.275], [7.353, 6.529, 20.595], [5.813, 7.95, 20.997], [5.745, 1.531, 24.666], [2.26, 0.234, 20.97], [2.248, 6.779, 24.655], [9.294, 3.273, 18.979], [5.75, 6.782, 24.657], [3.999, 5.487, 24.285], [9.202, 9.02, 19.282], [3.996, 4.014, 22.897], [9.248, 9.586, 24.718], [9.251, 1.529, 24.666], [1.913, 3.852, 19.384], [9.254, 7.536, 20.915], [5.914, 8.986, 18.82], [2.247, 1.527, 24.668], [3.965, 6.982, 20.548], [5.747, 4.341, 24.711], [3.882, 1.241, 20.627], [7.774, 6.428, 16.226], [3.048, 0.865, 18.557], [2.248, 2.897, 23.192], [0.5, 6.738, 22.702], [4.0, 6.74, 22.702], [2.252, 9.585, 24.713], [7.916, 4.73, 19.948], [9.252, 6.78, 24.659], [6.442, 4.654, 17.478], [3.997, 8.286, 19.03], [0.5, 1.487, 22.71], [2.189, 7.861, 21.101], [5.447, 5.538, 20.229], [9.248, 2.899, 23.191], [6.145, 3.846, 19.361], [3.997, 1.488, 22.71], [5.753, 8.151, 23.183], [5.772, 2.606, 21.044], [4.002, 0.234, 24.293], [4.004, 9.267, 22.899], [0.388, 7.687, 18.801], [7.403, 1.056, 20.603], [0.5, 4.014, 22.9], [0.389, 3.321, 14.834], [6.675, 7.382, 15.574], [5.735, 10.436, 17.243], [7.453, 8.495, 14.879], [0.59, 2.344, 19.318], [0.704, 4.585, 14.023], [0.926, 0.077, 16.697], [3.508, 2.044, 17.684], [4.563, 10.433, 16.159], [7.689, 4.878, 16.596], [5.283, 10.24, 14.874], [5.902, 6.562, 14.489], [2.504, 3.161, 17.495], [8.854, 2.68, 14.283], [1.714, 4.188, 12.862], [9.436, 0.577, 15.194], [9.984, 0.495, 16.654], [7.633, 4.168, 15.29], [7.468, 2.327, 19.011], [2.014, 9.282, 18.185], [3.425, 9.543, 16.494], [5.839, 7.872, 16.735], [4.051, 1.511, 16.324], [7.482, 7.646, 18.956], [7.634, 5.793, 12.618], [1.091, 5.813, 14.708]]}, "structure_after_r2SCAN": {"cell_angstrom": [10.5, 10.5, 30.0], "elements": "O O O Si O Si O Si O O O Si Si O Si O Si O O Si O O O Si Si O O O Si Si O Si O Si O Si O Si O Si O O Si O Si O O O O Si O O O O O O O O O O Si O Si O Si O O O O O Si O O O O O Hf O Hf Hf Hf Hf O O O O Hf O O Hf O O Hf O O Hf O O Hf O O O Hf O O O O Hf O Hf Hf O O O Hf O Hf O Hf O Hf O O Hf O O O O O O O O O O Hf Hf O Hf O Hf O O Hf O O P O O O P O P P P O O O Dy O O P O O Dy O O O O O O", "tags": "00010110010111000001011011011100011010101001101101001010110000110101000111112111221121212222221222112111212122122211121211122221211211212212211211111111111111111111111111", "positions_angstrom": [[5.747, 2.725, 7.626], [1.735, 3.892, 5.658], [0.318, 4.396, 7.804], [6.325, 3.029, 9.084], [6.294, 5.914, 7.486], [4.862, 3.458, 11.61], [1.396, 3.724, 10.176], [0.259, 4.372, 6.177], [9.318, 0.576, 5.396], [8.455, 3.591, 11.765], [5.131, 6.697, 5.39], [9.647, 8.413, 11.201], [0.56, 4.889, 9.358], [0.736, 1.84, 11.992], [8.843, 1.992, 6.056], [10.344, 5.91, 5.773], [7.461, 5.685, 8.588], [9.013, 8.357, 6.036], [1.593, 8.544, 7.76], [6.655, 7.976, 10.563], [6.5, 4.325, 5.435], [5.634, 8.913, 9.729], [10.195, 9.75, 12.011], [5.953, 2.95, 6.037], [1.524, 7.87, 9.236], [5.802, 7.507, 11.874], [3.918, 0.04, 8.623], [9.742, 5.158, 10.297], [9.112, 5.411, 11.846], [4.196, 8.942, 8.981], [9.634, 3.344, 5.566], [9.035, 6.769, 6.238], [1.346, 0.962, 8.428], [1.785, 3.097, 11.624], [6.061, 2.496, 12.184], [6.416, 5.857, 5.857], [0.177, 8.4, 9.939], [2.049, 9.017, 6.277], [7.093, 1.868, 9.934], [10.226, 0.905, 8.459], [7.042, 6.572, 9.842], [4.352, 7.884, 7.729], [3.193, 3.701, 6.386], [1.46, 6.246, 9.234], [6.077, 6.119, 12.668], [0.735, 9.336, 5.42], [2.943, 8.381, 9.885], [5.024, 4.922, 12.334], [9.304, 1.963, 7.625], [7.518, 2.322, 11.443], [8.743, 6.346, 7.81], [9.842, 10.011, 7.732], [9.889, 4.863, 13.228], [4.4, 3.028, 5.472], [8.073, 8.736, 10.814], [3.531, 5.275, 6.867], [5.145, 3.638, 10.011], [3.386, 2.762, 11.705], [7.236, 1.981, 5.721], [2.794, 10.474, 6.385], [9.833, 9.723, 6.132], [7.792, 6.409, 5.282], [10.029, 0.788, 11.563], [8.527, 1.212, 12.188], [3.943, 6.858, 6.493], [9.8, 0.959, 9.991], [7.516, 4.09, 8.905], [9.708, 7.011, 11.958], [2.828, 7.73, 5.679], [3.059, 2.506, 7.508], [2.815, 0.906, 7.737], [7.235, 1.683, 14.87], [8.896, 4.4, 16.884], [9.179, 10.206, 20.439], [0.21, 4.694, 19.192], [2.611, 5.597, 19.278], [0.546, 5.347, 23.769], [4.54, 2.562, 18.192], [0.44, 0.786, 20.185], [0.699, 6.552, 19.904], [2.297, 8.011, 22.665], [7.545, 5.348, 23.769], [9.21, 2.305, 20.471], [9.639, 1.688, 16.888], [7.546, 6.6, 22.186], [9.14, 9.728, 16.682], [9.295, 8.011, 22.668], [0.445, 10.022, 18.672], [7.544, 3.876, 22.382], [5.792, 2.76, 22.672], [0.544, 9.126, 22.382], [9.294, 4.2, 24.197], [7.547, 0.095, 23.775], [7.543, 1.349, 22.194], [7.588, 10.072, 18.59], [0.545, 0.094, 23.776], [5.8, 9.448, 24.197], [2.295, 4.198, 24.199], [7.448, 10.429, 15.308], [2.64, 2.84, 20.462], [7.548, 9.128, 22.378], [5.516, -0.04, 19.816], [7.402, 6.421, 20.085], [5.852, 7.842, 20.482], [5.79, 1.392, 24.148], [2.332, 0.124, 20.494], [2.294, 6.64, 24.137], [9.335, 3.176, 18.485], [5.795, 6.643, 24.139], [4.044, 5.347, 23.768], [9.274, 8.93, 18.765], [4.042, 3.874, 22.379], [9.293, 9.446, 24.2], [9.297, 1.39, 24.148], [1.965, 3.744, 18.862], [9.315, 7.432, 20.424], [5.96, 8.883, 18.353], [2.293, 1.388, 24.15], [3.995, 6.88, 20.019], [5.793, 4.202, 24.194], [3.932, 1.132, 20.101], [7.823, 6.404, 15.904], [3.092, 0.718, 18.035], [2.293, 2.757, 22.674], [0.545, 6.599, 22.184], [4.045, 6.6, 22.184], [2.298, 9.445, 24.195], [7.95, 4.621, 19.446], [9.298, 6.641, 24.141], [6.401, 4.614, 17.03], [4.018, 8.21, 18.528], [0.545, 1.347, 22.192], [2.227, 7.736, 20.596], [5.496, 5.432, 19.759], [9.293, 2.759, 22.673], [6.164, 3.744, 18.877], [4.042, 1.348, 22.192], [5.798, 8.011, 22.665], [5.808, 2.494, 20.541], [4.047, 0.095, 23.775], [4.05, 9.127, 22.381], [0.424, 7.565, 18.282], [7.454, 0.948, 20.077], [0.545, 3.874, 22.382], [0.435, 3.356, 14.758], [6.746, 7.37, 15.25], [5.741, 10.399, 16.812], [7.514, 8.446, 14.521], [0.642, 2.241, 18.822], [0.783, 4.642, 14.006], [1.026, 0.019, 16.167], [3.518, 1.927, 17.184], [4.647, 10.386, 15.66], [7.637, 4.833, 16.136], [5.442, 10.259, 14.408], [5.88, 6.519, 14.287], [2.503, 3.024, 16.977], [8.94, 2.758, 14.033], [1.699, 4.246, 12.772], [9.508, 0.518, 14.711], [10.079, 0.411, 16.152], [7.51, 4.247, 14.78], [7.497, 2.238, 18.507], [2.055, 9.1, 17.545], [3.517, 9.459, 15.898], [5.922, 7.885, 16.413], [4.085, 1.438, 15.823], [7.558, 7.562, 18.491], [7.596, 5.771, 12.371], [1.297, 5.791, 14.745]]}, "notes_on_the_results": {"known_limit": "Where our DFT code holds a lanthanide's 4f shell in the core, it uses pslibrary's PAW files with an added f projector. That projector was set by agreement with VASP, so a repeat in VASP isn't wholly independent. "}, "run_times": ["melt and quench of 2 cells with the learned potential PET-MAD, 64 runs (170 atoms): 3,767 to 6,128 s each on 4 vCPUs (AMD EPYC).", "r²SCAN relaxation in our DFT code, 128 runs (170 atoms): 126 to 942 s each on 16 vCPUs (AMD EPYC, Intel Xeon).", "HSE06 single point in our DFT code, 4 runs (170 atoms): 458 to 932 s each on 16 vCPUs (AMD EPYC, Intel Xeon)."]}